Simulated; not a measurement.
{"formula": "CuSiO3", "space_group": "Pmma", "property": "thermal expansion", "method": {"name": "harmonic phonons by finite displacements in r²SCAN+rVV10", "program": "Our DFT code for the forces and phonopy 4.13 for the interpolation, with our own scripts for the force constants and sums", "known_error": "In our tests of r²SCAN, 11 of 136 crystals with a measured structure had an imaginary mode, and in 7 crystals whose lowest mode was at 20i to 73i cm⁻¹, VASP's lay within 9 cm⁻¹ of it."}, "notes": ["The modes are counted in a larger cell than the crystal's primitive one, and each wave holds several of the crystal's own. So Γ, the zone's boundary and a wave that doubles the cell are here the larger cell's, and no frequency counts as the crystal's value at one of those.", "Wavevectors q are in the reciprocal axes of the conventional cell.", "The remaining notes are on the crystal's structure and ground state.", "A non-collinear magnetic order, of which none was calculated, may be lower.", "Without a U, the gap in r²SCAN+rVV10 of a compound with moments on an open d shell can be several times too narrow.", "r²SCAN+rVV10 can choose the wrong magnetic order, or give one to a crystal that really has none."], "values": {"mean_linear_expansion_at_300_K_1e-6_per_K": null}, "structure": {"cell": {"a": 8.578, "b": 2.833, "c": 4.613}, "sites": [["Cu", "2a", 0, 0, 0], ["Si", "2f", 0.25, 0.5, 0.4125], ["O", "2e", 0.25, 0, 0.6014], ["O", "4j", 0.0937, 0.5, 0.2165]], "relaxed_in": "r²SCAN+rVV10", "starting_structure": "a calculated one from the Materials Project"}, "ground_state": {"method": "r²SCAN+rVV10", "program": "our DFT code", "energy_above_hull_meV_per_atom": 56, "magnetic_order": "antiferromagnetic"}, "notes_on_the_results": {"notes": ["No expansion was calculated, since the quasi-harmonic approximation needs every phonon to be real.", "There are imaginary modes at 1 of the 8 wavevectors that were calculated. The lowest calculated mode is 14i cm⁻¹ at q = (0, 1/4, 0). It has 55% of its kinetic energy on Cu and 40% on O. O moves furthest. So the crystal would probably distort at 0 K, unless zero-point motion prevents it. Heat can make such a structure stable, which harmonic phonons can't show. The interpolation between the waves goes down to 80i cm⁻¹, which may be its own error.", "The remaining notes are on the crystal's structure and ground state.", "An estimate puts this formula's other structure higher. It rests on a stored DFT result in our DFT code's r²SCAN, shifted by a fit to the scale of our DFT code's r²SCAN+rVV10. Only the shift depends on a structure that a learned potential relaxed."]}, "run_times": {"this_property": ["Our DFT code, r²SCAN+rVV10 single point, 84 runs (spin-polarised): from 24 s (40 atoms, 64 k-points) to 1.7 min (80 atoms, 32 k-points) on 16 vCPUs (AMD EPYC), summing to 95 min.", "Our DFT code, PBEsol+U single point, 2 runs (40 atoms, 36 k-points, spin-polarised): 23 to 25 s each on 4 vCPUs (AMD EPYC).", "Our DFT code, PBEsol+U search for the lowest filling of the orbitals (40 atoms, 8 k-points, spin-polarised, light settings): 59 s on 4 vCPUs (AMD EPYC).", "Our DFT code, PBEsol+U relaxation, 2 runs (40 atoms, spin-polarised): 24 s (96 k-points, 2 steps) and 31 s (36 k-points, 10 steps) on 16 vCPUs (AMD EPYC).", "Our DFT code, PBEsol+U single point with band energies, 2 runs (40 atoms, 96 k-points, spin-polarised): 21 s (bands at 4 k-points) and 34 s (bands at 32 k-points) on 16 vCPUs (AMD EPYC).", "Our DFT code, PBEsol+U DFPT permittivity and Born charges with their ground state (40 atoms, 36 k-points, 144-point k-mesh for the field's response in a reduced basis, spin-polarised): 9.8 min on 16 vCPUs (AMD EPYC).", "phonopy, phonon spectrum and thermal properties from given force constants (20 atoms): 8 s on 4 vCPUs (Intel Xeon).", "phonopy, phonon density of states from given force constants (20 atoms): 2 s on 4 vCPUs (Intel Xeon).", "Together these used 29 vCPU-hours."]}}